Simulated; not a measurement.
{"formula": "SrNpVO6", "space_group": "P312", "property": "band gap", "method": {"name": "HSE06, without phonons or spin–orbit coupling", "program": "dft", "known_error": "We have no test on such magnets, and in our tests on four magnetic dioxides of actinides HSE06 missed the measured gap by 0.3 eV on average."}, "notes": ["The least direct gap is taken within one spin.", "HSE06's band edges were sought on its k-mesh, at points where the ground state's bands lie at or near their edges, and where its own levels pointed to a narrower gap. So a place that symmetry doesn't fix is usually taken from those bands, and is only rough.", "HSE06 can hold up moments and open a false gap in a compound that is really a metal, as many with one d electron or a mixed valence are.", "Spin–orbit coupling, which is left out, splits a partly filled f shell, and may change this gap markedly.", "Coordinates of k are in the reciprocal axes of the conventional cell.", "The remaining notes are on the crystal's structure and ground state.", "A partly filled 5f shell has several states in r²SCAN, and a calculation can end in one that is up to 0.1 eV per atom above the lowest, with another gap and another ranking of the magnetic orders.", "The ground state's moments on neptunium are the spins alone, without the orbital moments that spin–orbit coupling brings. The real moments on neptunium, and their order, may be quite different, or they may vanish.", "r²SCAN puts the filled 5f levels of neptunium too high and the empty ones too low, so the real gap may be much wider than r²SCAN's, as it was by 1.5 to 2 eV in our tests of three dioxides.", "r²SCAN can choose the wrong magnetic order, or give one to a crystal that really has none."], "caution": "The crystal's structure or ground state is in some doubt; see the notes after the results.", "values": {"band_gap_eV": 2.36, "gap_type": "indirect", "valence_top_at": "A", "conduction_bottom_at": "near k = (0.66, −0.33, 0.31)", "least_direct_gap_eV": 2.44, "least_direct_gap_at": "near k = (0.67, −0.33, 0.43)", "band_gap_with_spin_orbit_eV": null}, "structure": {"cell": {"a": 5.346, "c": 5.286}, "sites": [["Sr", "1a", 0, 0, 0], ["Np", "1d", "1/3", "2/3", 0.5], ["V", "1f", "2/3", "1/3", 0.5], ["O", "6l", 0.3824, 0.0189, 0.298]], "relaxed_in": "r²SCAN", "starting_structure": "a calculated one from the Alexandria database"}, "ground_state": {"method": "r²SCAN", "program": "dft", "energy_above_hull_meV_per_atom": 124, "band_gap_eV": 0.36, "band_gap_with_spin_orbit_eV": 0.36, "magnetic_order": "ferromagnetic", "kind_of_order_is_decided_in_this_method": false}, "notes_on_the_results": {"notes": ["Both edges belong to the majority spin.", "HSE06 with spin–orbit coupling isn't set up here for magnets. The change that the coupling makes in r²SCAN would leave a gap of 2.36 eV, but what it does to this partly filled shell there needn't hold in HSE06.", "The remaining notes are on the crystal's structure and ground state.", "The magnetic order is undecided, since the lowest states are too close to rank with confidence.", "The gap depends on the order: in r²SCAN and on the same k-points, another state, with opposed spins and no net moment, has a gap that is 0.10 eV wider."]}, "run_times": {"this_property": ["HSE06 single point with band energies, 2 runs (9 atoms, 4×4×4 k-mesh, bands at 3 k-points, spin-polarised): 68 to 74 s each on 16 vCPUs (Intel Xeon).", "PBEsol+U single point, 2 runs (9 atoms, 3×3×3 k-mesh, spin-polarised): 13 to 14 s each on 4 vCPUs (Intel Xeon).", "PBEsol+U search for the lowest filling of the orbitals (9 atoms, 3×3×3 k-mesh, spin-polarised, light settings): 1.7 min on 4 vCPUs (Intel Xeon).", "Together these used 47 vCPU-minutes."]}}